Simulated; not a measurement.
{"property": "core-level binding energies and their shifts (XPS)", "molecule": "SiMeCl3", "molecule_name": "trichloro(methyl)silane", "structure_from": "One conformer of a single free molecule, which r²SCAN+rVV10 in our DFT code relaxed from the learned potential OrbMol's. Some such vapours are largely dimers, and some of these compounds may never have been made.", "series": ["Core levels of the methylchlorosilanes, as free molecules, changing the number of Cl"], "definition": "A binding energy is the energy that takes one electron out of that atom's core shell, with the other electrons relaxed and the nuclei held, as in the main line of an X-ray photoelectron spectrum (XPS). It counts from the vacuum level. A shift is this line less the other, so that a positive one is a higher binding energy. Its initial-state part is the change in the depth of the shell's Kohn–Sham level without a hole, and its final-state part is the rest, which is negative where the hole is better screened. Satellites, multiplets and vibrations are left out.", "method": "Plane-wave PAW DFT in VASP 6.6.1, in r²SCAN, HSE06, RPBE and PBEsol, all on that one structure, with a cutoff of 450 eV, real-space projectors, Gaussian smearing of 0.05 eV and a cube 15 Å wide, with the Coulomb kernel cut off. The PAW files are Si_GW, C, H and Cl_GW. Each energy is the difference of two self-consistent total energies, with and without the hole (ΔSCF). The hole is spherical and has no spin, and the rest of the core is frozen. The runs have no spin. The electron leaves the molecule. With a hole the bands' fillings are held, with few or no empty bands, so VASP's warnings of too few bands and of their order are expected. The energy is minimised until a step gains under 3 meV, or for at most 40 steps (twice, if those still gain over 30), in PBEsol from the ground state's orbitals, and then in each other functional from the last one's. That aims at the state which grows out of the ground state, though where the hole pulls an empty level down, electrons can drift into it. Charges are Bader's, from critic2, and count the hole's own. They're only a rough guide to a shift, since a hole makes its atom's basin swell, and the border between two atoms of one element moves easily.", "scale": "The calculation gives only differences, so each functional is made to match one measured line of each element, which no shift depends on: Si 2p3/2 at 107.1 eV in SiH4 gas (our estimate from the 107.3 eV that Ozaki et al., 2016 give for Si 2p, which we take for the doublet's centre); C 1s at 290.84 eV in CH4 gas (as given by Wang and Chong, 2025); Cl 2p3/2 at 207.39 eV in HCl gas (as given by Beach, 1985).", "known_errors": "Our lab check was on free molecules. r²SCAN missed 90 measured shifts between two gases or two atoms of one by 0.14 eV on average, or 7% of their mean size (HSE06 by 0.16 eV, RPBE by 0.21 eV and PBEsol by 0.17 eV), and by 0.8 at most, and had the right sign in 86 of the 86 of 0.2 eV or more. That met our own marks. On the molecules by which we chose the PAW files, r²SCAN's shifts differed on average from those of all-electron PySCF, whose whole core relaxes, by 0.18 eV for Si (7%; 6 molecules; 0.11 eV in the final-state part alone), 0.05 eV for C (1%; 10 molecules; 0.03 eV in the final-state part alone) and 0.09 eV for Cl (3%; 7 molecules; 0.03 eV in the final-state part alone). A line also depends on its structure: bonds 0.02 Å shorter moved one molecule's Hf 4f by 0.22 eV.", "second_code": "PySCF repeated the shifts on the same structures, also with a spherical hole that has no spin, but always in the line's own shell, and with the whole core relaxed. Its r²SCAN has all electrons, scalar relativity (X2C), and Dyall's triple-zeta basis, with its core functions on the hole's atom. That missed 84 of our check's measured shifts by 0.14 eV on average, or 7%, where VASP's r²SCAN missed them by 0.13. Its CCSD(T) correlates the valence of a Hartree–Fock state, in which our own script holds the hole as a fixed potential. It has no relativity, and def2-TZVP, which is uncontracted on the hole's atom. That missed 59 of our check's measured shifts by 0.07 eV on average, or 3%, where VASP's r²SCAN missed them by 0.10.", "lines": [{"line": "Si 2p3/2", "atom": "Si1", "which_is": "Si bonded to C and 3 Cl", "atoms_like_it_with_itself": 1, "bond_lengths_ang": {"C": [1.84], "Cl": [2.04, 2.04, 2.04]}, "binding_energy_eV": {"r²SCAN": 109.15, "HSE06": 109.22, "RPBE": 108.93, "PBEsol": 109.01}, "shifts": [{"from": "free SiH4's Si bonded to 4 H", "eV": {"r²SCAN": 2.05, "HSE06": 2.12, "RPBE": 1.83, "PBEsol": 1.91}, "initial-state_part_in_r²SCAN_eV": 2.67, "final-state_part_in_r²SCAN_eV": -0.62}], "that_shift_in_PySCF": {"eV": {"r²SCAN": 1.87, "CCSD(T)": 1.97}}, "in_r²SCAN": {"bader_charge_without_and_with_the_hole_e": [2.86, 2.19]}}, {"line": "C 1s", "atom": "C2", "which_is": "C bonded to 3 H and Si", "atoms_like_it_with_itself": 1, "bond_lengths_ang": {"H": [1.09, 1.09, 1.09], "Si": [1.84]}, "binding_energy_eV": {"r²SCAN": 290.89, "HSE06": 290.93, "RPBE": 290.83, "PBEsol": 290.93}, "shifts": [{"from": "free CH4's C bonded to 4 H", "eV": {"r²SCAN": 0.05, "HSE06": 0.09, "RPBE": -0.01, "PBEsol": 0.09}, "initial-state_part_in_r²SCAN_eV": 0.92, "final-state_part_in_r²SCAN_eV": -0.87}], "that_shift_in_PySCF": {"eV": {"r²SCAN": 0.06, "CCSD(T)": 0.01}}, "in_r²SCAN": {"bader_charge_without_and_with_the_hole_e": [-0.8, -1.45]}}, {"line": "Cl 2p3/2", "atom": "Cl3", "which_is": "Cl bonded to Si", "atoms_like_it_with_itself": 3, "bond_lengths_ang": {"Si": [2.04]}, "binding_energy_eV": {"r²SCAN": 206.28, "HSE06": 206.27, "RPBE": 206.18, "PBEsol": 206.26}, "shifts": [{"from": "free HCl's Cl bonded to H", "eV": {"r²SCAN": -1.11, "HSE06": -1.12, "RPBE": -1.21, "PBEsol": -1.13}, "initial-state_part_in_r²SCAN_eV": -0.01, "final-state_part_in_r²SCAN_eV": -1.1}], "that_shift_in_PySCF": {"eV": {"r²SCAN": -1.09, "CCSD(T)": -1.01}}, "in_r²SCAN": {"bader_charge_without_and_with_the_hole_e": [-0.75, 0.04]}}], "agreement_of_the_functionals": {"shifts_whose_sign_they_agree_on": 2, "shifts_whose_sign_they_disagree_on": 0, "other_shifts_within_0.1_eV_of_zero_in_one_or_more": 1, "their_mean_span": "0.16 eV, or 15% of the shifts' mean size"}, "structure": {"about": "In Å. The atoms with lines are numbered.", "atoms": ["Si1 0.00 0.00 0.00", "C2 -1.17 -1.11 -0.89", "Cl3 -0.38 1.95 -0.45", "H -0.96 -2.15 -0.65", "H -1.06 -0.97 -1.97", "H -2.19 -0.88 -0.61", "Cl -0.18 -0.24 2.02", "Cl 1.93 -0.42 -0.53"]}, "run_times": ["a molecule's ground state and core hole in PySCF, in r²SCAN, 3 runs (8 atoms): 55 to 93 s each on 16 vCPUs (AMD EPYC, Intel Xeon).", "a molecule's ground state and core hole in PySCF, in CCSD(T), 3 runs (8 atoms): 273 to 466 s each on 16 vCPUs (AMD EPYC, Intel Xeon)."]}